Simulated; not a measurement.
{"formula": "BaIrO3", "space_group": "C2/c", "property": "lattice thermal conductivity", "of": {"temperature_K": 300}, "method": {"name": "the phonons' Boltzmann equation with three-phonon, four-phonon and isotope scattering but none by electrons or spins, and wave-like tunnelling between branches, on forces from r²SCAN", "program": "The DFT code, phono3py 4.13 and FourPhonon 1.3, with our own scripts for the force constants", "known_error": "In our tests near 300 K, some in PBEsol, crystals that were too anharmonic for this method or had imaginary modes came out at 0.3 to 4 times the measured value."}, "notes": ["An element's sites are numbered in the order in which the structure lists them.", "The supercells' electrons are smeared by 0.2 eV, which weakens any anomaly that comes from the Fermi surface.", "Wavevectors q are in the reciprocal axes of the conventional cell.", "The values leave out spin–orbit coupling.", "The remaining notes are on the crystal's structure and ground state.", "The measured crystal that matches it was made under high pressure, and may be only metastable at normal pressure.", "A real form can lie above another if it is made at high pressure or temperature. DFT can also misrank two forms, as r²SCAN puts rutile above anatase, and hcp Co above bcc.", "Without a U, r²SCAN can turn an insulating oxide or halide with moments into a metal.", "The magnetic orders were compared without spin–orbit coupling, which is strong on Ir, and can change which is lowest.", "r²SCAN can give a metal moments that are too large, or that the real one lacks, and can choose the wrong order."], "caution": "Some of these results are doubtful; see the notes after them.", "values": {"conductivity_W_per_m_K": null}, "structure": {"cell": {"a": 5.76, "b": 9.903, "c": 14.415, "beta": 91.91}, "sites": [["Ba", "4e", 0, 0.0039, 0.25], ["Ba", "8f", 0.0099, 0.3335, 0.5937], ["Ir", "4a", 0, 0, 0], ["Ir", "8f", 0.0102, 0.335, 0.1546], ["O", "4e", 0, 0.4858, 0.25], ["O", "8f", 0.0465, 0.1551, 0.0872], ["O", "8f", 0.2021, 0.0888, 0.9076], ["O", "8f", 0.2197, 0.4098, 0.4428], ["O", "8f", 0.2765, 0.2367, 0.7425]], "relaxed_in": "r²SCAN", "starting_structure": "a measured one from the Crystallography Open Database"}, "ground_state": {"method": "r²SCAN", "program": "dft", "energy_above_hull_meV_per_atom": 36, "magnetic_order": "ferromagnetic"}, "notes_on_the_results": {"notes": ["The conductivity isn't settled, since at 300 K the calculated widths of its phonons are on average 16.9% of their frequencies, counting none as over 100%, and we trust this perturbation theory only up to 8%. Without four-phonon scattering, whose calculated rates are unsure once they are so high, the mean width would be 7.9%. The fitted force constants give no imaginary phonon.", "The solution itself came to 0.70 W/(m K), as a mean over directions. That and the figures below may be far off, and count as no values. In our tests, crystals that were too anharmonic mostly came out at 0.4 to 0.9 times their measured conductivities, but CuI at 4 times. The force constants were fitted to the forces in 70 randomly displaced supercells, without the long-range forces of Born charges, which need a gap.", "By direction, the solution came to 0.66 W/(m K) along a, 0.71 along b and 0.73 along c.", "The forces are those of the ferromagnetic state that was calculated, at 0 K. Heat that the spins carry is left out, and so is their scattering of phonons. That scattering would lower the lattice's part, above all where the spins are disordered. In r²SCAN the crystal has no gap, or one of under 0.1 eV. Heat that electrons carry, which is most of a good metal's, is left out, and so is their scattering of phonons. In our test, InAs, InSb and black phosphorus, whose calculated gaps are under 0.1 eV, came within 13% of their measured conductivities. Cu, TiC and θ-TaN came within 15% of the lattice's part in published calculations that have that scattering, but W was 4 times as high. Al was about 2 to 3.5 times as high as published even without it. TiN, HfN, TaC and NbC, which were checked for their high values, were 4 to 9 times as high as published lattice parts.", "The heat capacity is 2.52 MJ/(m³ K). In displacements as large as classical thermal motion's, the cubic forces are 19% of the harmonic ones. The strongest bonds set that figure, which says little of a loosely held atom. Over all the modes, most of which carry little heat, the phonons' widths are on average 16.9% of their frequencies, and would be 7.9% without four-phonon scattering. Four-phonon collisions make 39% of the scattering of those that carry the heat.", "Half of the heat is carried by phonons below 61 cm⁻¹, and nine tenths below 379, in a spectrum that reaches 621 and whose widest gap runs from 395 to 433. Half is carried by free paths of over 1.3 nm, in modes that hold 1.3% of the heat capacity. Half is carried by phonons that are faster than 1.8 km/s, and half by those that live longer than 0.68 ps. These medians follow whichever modes still carry the heat, so more scattering can raise them.", "By frequency, in steps of 100 cm⁻¹ from zero, the shares of the heat are 65, 18, 4, 5, 0 and 7%, with 1% above 600. By branch, counted from the lowest at each wavevector, the first 6 carry 15, 25, 3, 3, 3 and 1%, and the other 84 together 50%.", "These are the 8 modes with the largest shares of the heat on this mesh of 210 wavevectors, each with its number of equivalent wavevectors, its frequency, speed and lifetime, and their joint share: branch 2 at q = (0, 1/5, 0), ×2, 17 cm⁻¹, 2.5 km/s, 12 ps, 4.2%; branch 2 at q = (0, 1/5, 1/3), ×4, 26 cm⁻¹, 2.4 km/s, 5.6 ps, 3.9%; branch 1 at q = (1/7, 0, 0), ×2, 20 cm⁻¹, 2.3 km/s, 6.9 ps, 2.9%; branch 1 at q = (1/7, 1/5, 0), ×4, 25 cm⁻¹, 2.2 km/s, 3.6 ps, 2.3%; branch 2 at q = (1/7, 1/5, −1/3), ×4, 32 cm⁻¹, 2.3 km/s, 2.9 ps, 1.7%; branch 7 at q = (0, 2/5, 0), ×2, 62 cm⁻¹, 4.0 km/s, 2.2 ps, 1.6%; branch 1 at q = (0, 1/5, 0), ×2, 16 cm⁻¹, 2.4 km/s, 4.5 ps, 1.5%; branch 2 at q = (1/7, 0, 0), ×2, 21 cm⁻¹, 2.5 km/s, 2.8 ps, 1.4%. The modes nearest Γ also stand for the longer waves that the mesh misses, so their shares, and those of the lowest frequencies, depend on the mesh. The four-phonon rates are sampled at random, so the lifetime and share of a mode that is scattered mostly that way can be far off.", "It would be 44% higher without four-phonon scattering, the same with one isotope of each element, and the same by relaxation times, which treat every collision as resisting the flow. Tunnelling between modes gives 65% of it, or 0.45 W/(m K), which is left out of the shares of the heat above. Our own correction for the longest sound waves, which phono3py's mesh samples poorly, gives 4% of the conductivity. In grains of 100 nm, whose walls scatter every phonon, it is 0.69 W/(m K), or 99% as much. Of the heat in those grains, tunnelling aside, half is carried below 62 cm⁻¹ and nine tenths below 383, and the lowest three branches carry 41%. With the bulk crystal's tunnelling, the conductivity within such a grain is 0.65 W/(m K) along a, 0.70 along b and 0.72 along c. Tunnelling isn't calculated again for the mean values without four-phonon scattering, with one isotope of each element and in grains, but is held at 0.45 W/(m K).", "By the fitted force constants, the lowest optical mode at Γ is 35 cm⁻¹, with 45% of its kinetic energy on O (23% on O2 and 13% on O3), 43% on Ba (23% on Ba1 and 20% on Ba2) and 12% on Ir (12% on Ir2); and the lowest mode of the waves that double the cell, at q = (0, 0, 1/2), is 25 cm⁻¹, moving the atoms mostly along a, with 42% of its kinetic energy on Ir (28% on Ir2 and 14% on Ir1), 40% on Ba (24% on Ba2 and 16% on Ba1) and 18% on O. Under 40 cm⁻¹ the fit can be off by tens of cm⁻¹, and can hide a weak instability.", "At 300 K its phonons are strongly damped. Heat then also shifts their frequencies, which is left out, and can change the value by a third or more.", "A separate calculation of its harmonic spectrum, by frozen waves, found no imaginary mode at its own wavevectors.", "The remaining notes are on the crystal's structure and ground state.", "The crystal lies 36 meV per atom above another structure of this formula, one from our own calculations in space group Pnma.", "Spin–orbit coupling takes the ground state's density of states at the Fermi level from 0.40 to 0.48 per eV per atom.", "Spin–orbit coupling takes the ground state's largest spin moment from 0.64 to 0.29 μB."]}, "run_times": {"this_property": ["Drawing of randomly displaced supercells: 3 s on 4 vCPUs (AMD EPYC).", "r²SCAN single point, 72 runs (spin-polarised): from 94 s (90 atoms, 18 k-points) to 10 min (150 atoms, 20 k-points) on 16 vCPUs (AMD EPYC), summing to 4.8 h.", "r²SCAN single point, 2 runs (150 atoms, 36 k-points, spin-polarised): 6.1 to 6.2 min each on 32 vCPUs (AMD EPYC).", "phono3py and FourPhonon, phonon Boltzmann transport with three-phonon scattering and randomly sampled four-phonon processes, after a fit of force constants to given forces (30 atoms, 210 three-phonon q-points): 9.3 min on 16 vCPUs (Intel Xeon).", "Together these used 86 vCPU-hours."]}}